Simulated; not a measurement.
{"formula": "La4Sn2N", "space_group": "I4/mmm", "property": "relaxed structure and formation energy", "method": {"name": "r²SCAN", "program": "dft", "known_error": "On alloys and other crystals with few anions or none in our tests, it missed measured formation enthalpies by 0.05 eV per atom and volumes by 1.5% on average. Its competing phases and elements may have used any of our builds. Put on one zero, their energies agreed within 0.13 meV per atom in nine of ten, but about one magnetic run in fifty ended in another state."}, "notes": ["A learned potential took the relaxation's first steps, and DFT finished it. No distortion of lower symmetry was looked for, except any that an order of spins or orbitals brings, so the crystal may be unstable against one.", "The values with spin–orbit coupling rest on a further run, with no atom moved. All the others leave it out.", "The hull is built from a list of measured and predicted phases of these elements, in the same method. Most of those were relaxed by a learned potential and then loosely by DFT, which in a few left the potential's cell as it was.", "The states at the Fermi level are averaged over about 0.1 eV.", "A label such as La1 counts that element's sites, in the structure's order.", "The formation energy is relative to double hcp La, grey Sn and N₂ molecules.", "Our list of phases has no other structure of this formula, so none was compared."], "structure": {"cell": {"a": 4.999, "c": 17.006}, "sites": [["La", "4c", 0, 0.5, 0], ["La", "4e", 0, 0, 0.1659], ["Sn", "4e", 0, 0, 0.3601], ["N", "2a", 0, 0, 0]], "relaxed_in": "r²SCAN", "before_relaxation": {"source": "a calculated one from the Alexandria database", "space_group": "I4/mmm", "cell": {"a": 5.007, "c": 16.958}, "sites": [["La", "4c", 0, 0.5, 0], ["La", "4e", 0, 0, 0.1644], ["Sn", "4e", 0, 0, 0.3596], ["N", "2a", 0, 0, 0]]}}, "values": {"formation_energy_eV_per_atom": -1.066, "energy_above_hull_meV_per_atom": 30, "cohesive_energy_eV_per_atom": 4.93, "band_gap_eV": 0.0, "states_at_fermi_level_per_eV_per_atom": 0.67, "unenhanced_sommerfeld_coefficient_mJ_per_K2_per_mol_of_atoms": 1.59, "density_g_per_cm3": 6.31, "volume_Å3_per_atom": 30.35, "magnetic_order": "none", "formation_energy_with_spin_orbit_eV_per_atom": -1.069, "band_gap_with_spin_orbit_eV": 0.0, "states_at_fermi_level_with_spin_orbit_per_eV_per_atom": 0.69, "dimensions_of_bonding": 3, "is_polar": false, "nearest_neighbours_Å": {"La–N": 2.5, "La–Sn": 3.3}, "neighbours": {"La1": "2 N at 2.50 Å (180° apart), 4 Sn at 3.45 Å and 8 La (4 at 3.53 and 4 at 3.77 Å)", "La2": "1 N at 2.82 Å, 5 Sn (1 at 3.30 and 4 at 3.56 Å) and 4 La at 3.77 Å", "Sn": "9 La (1 at 3.30, 4 at 3.45 and 4 at 3.56 Å)", "N": "6 La (4 at 2.50 and 2 at 2.82 Å) [NLa₆ octahedron, uneven bonds]"}, "lowest_mixture_of_other_formulas": [{"formula": "La6Sn3N2", "space_group": "I4/mmm", "share_of_atoms": 0.393, "formation_energy_eV_per_atom": -1.158, "structure_is_from": "Alexandria"}, {"formula": "La3SnN", "space_group": "Pm-3m", "share_of_atoms": 0.357, "formation_energy_eV_per_atom": -1.145, "structure_is_from": "the Materials Project"}, {"formula": "La4Sn3", "space_group": "I-43d", "share_of_atoms": 0.25, "formation_energy_eV_per_atom": -0.931, "structure_is_by_analogy": true}], "energy_above_that_mixture_meV_per_atom": 30}, "notes_on_the_results": {"notes": ["No lower state came from starting with parallel or opposed spins. The first, coarse run had moments, which died in the relaxation."]}, "run_times": {"relaxation_and_ground_state": ["The learned potential PET-MAD, first guess at the structure, which DFT may not use (7 atoms): 14 s on 4 vCPUs (AMD EPYC).", "r²SCAN single point, 12 runs: from 8 s (7 atoms, 147 k-points, light settings) to 23 s (14 atoms, 72 k-points, spin-polarised, light settings) on 4 vCPUs (AMD EPYC), summing to 2.8 min.", "r²SCAN single point (14 atoms, 72 k-points, spin-polarised, light settings): 9 s on 16 vCPUs (AMD EPYC).", "r²SCAN relaxation, 2 runs (7 atoms, 243 k-points, spin-polarised, 6 steps): 16 s each on 16 vCPUs (AMD EPYC).", "r²SCAN single point with band energies (7 atoms, 243 k-points, bands at 127 k-points): 17 s on 4 vCPUs (AMD EPYC).", "r²SCAN single point with density of states (7 atoms, 147 k-points, 1,176-point k-mesh for the density of states): 16 s on 4 vCPUs (AMD EPYC).", "r²SCAN+SOC single point with density of states (7 atoms, 147 k-points, 1,176-point k-mesh for the density of states): 25 s on 16 vCPUs (AMD EPYC).", "Together these used 32 vCPU-minutes."]}}